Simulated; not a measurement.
{"formula": "Sc6CuP2", "space_group": "P-62m", "property": "magnetic ground state among collinear orders", "method": {"name": "r²SCAN", "program": "dft", "known_error": "On metals with no moment on V to Ni or in an f shell in our tests, it told rightly whether a magnet has a net moment or is an antiferromagnet in 4 of 7, gave moments to 7 of 18 that have no magnetic order, and made weak magnets' moments several times too large. Its competing phases and elements may have used any of our builds. Put on one zero, their energies agreed within 0.13 meV per atom in nine of ten, but about one magnetic run in fifty ended in another state."}, "notes": ["The moments are spins alone, and a site's is that within a sphere whose radius is about 0.4 of its atom's shortest bond.", "A label such as Sc1 counts that element's sites, in the structure's order.", "The polarisation is averaged over about 0.1 eV.", "r²SCAN can give a metal moments that are too large, or that the real one lacks, and can choose the wrong order."], "caution": "Some of these results are doubtful; see the notes after them.", "structure": {"cell": {"a": 7.216, "c": 3.835}, "sites": [["Sc", "3f", 0.414, 0, 0], ["Sc", "3g", 0.7466, 0, 0.5], ["Cu", "1a", 0, 0, 0], ["P", "2d", "1/3", "2/3", 0.5]], "relaxed_in": "r²SCAN", "starting_structure": "a calculated one from the Alexandria database"}, "values": {"magnetic_order": "ferromagnetic", "kind_of_order_is_decided_in_this_method": true, "net_moment_μB_per_formula_unit": 5.49, "magnetisation_T": 0.37, "site_moments_μB": {"Sc1": 0.56, "Sc2": 0.42, "Cu": 0.1}, "spin_polarisation_at_fermi_level_percent": 57, "list_of_orders": [{"order": "parallel spins", "energy_meV_per_magnetic_atom": 0}, {"order": "spins opposed in none of the Sc2–Sc2 pairs at 3.83 Å and 2/3 at 4.75 Å (0.3 μB on only 2/3 of the Sc)", "energy_meV_per_magnetic_atom": 33}, {"order": "spins opposed in 2/3 of the Sc1–Sc1 pairs at 3.76 Å (0.3 μB on only half of the Sc)", "energy_meV_per_magnetic_atom": 42}]}, "ground_state": {"method": "r²SCAN", "program": "dft", "energy_above_hull_meV_per_atom": 59}, "notes_on_the_results": {"notes": ["By their coarse meshes of k-points, the list's energies can be several meV off.", "This is the lowest state found from ten collinear starts. The list's distances and energies, per Sc, are from rougher runs with fewer k-points, on the structure relaxed from parallel spins. With the two compared states relaxed and with the full k-points, the best other state lies 28 meV per Sc higher. The list leaves out further states, from +52 up."]}}